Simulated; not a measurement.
{"material": "amorphous Al₆₁Ta₃₀Zr₉ oxide", "family": "amorphous high-κ oxides", "design": {"base": "Al", "second": "Zr", "second_percent": 9, "third": "Ta", "third_percent": 30, "fourth": null, "fourth_percent": 0, "nitrogen": 0}, "nominal_atomic_percent": {"Al": 21.44, "O": 64.85, "Ta": 10.54, "Zr": 3.16}, "method": "One cell of this glass, which learned potentials quenched from the melt and DFT then relaxed. One cell's values scatter about the glass's. Springs kept the hot anions from pairing. So fast a quench leaves more disorder than a real glass has, and the composition may really crystallise or unmix. VASP then calculated the cells in r²SCAN+rVV10 at one k-point, without spin. A cell counts as relaxed if no force is over 0.15 eV/Å. A learned potential proposes how the ions follow a strain or a field, and directions in which it slides are pinned. That can leave one cell's modulus a fifth too high. The moduli are Voigt's averages, an upper bound. Neighbours are counted within 1.32 times the cation's usual distance to its three nearest anions, and their means are over the cations. The mean bond length averages each kind of bond's median. The formation energy is from the elements' crystals and molecules, whose runs had their own cutoff and k-meshes, with no correction. The electrons' responses are plain r²SCAN's. The spectrum is of independent electrons on a finer mesh, with the empty bands raised by HSE06's shift. Tauc's line is fitted where α is 30,000 to 200,000 per cm, and no gap is given where it ends well below the cells' lowest transitions. The index is at 633 nm, from ε∞ in a finite field, with that spectrum's dispersion.", "check_against_measurements": {"summary": "Against measurements on dense films and bulk glasses of oxides and oxynitrides, this method's mean error, and its root-mean-square error in a change, were: density 1% low and 5% (45 cases); Young's modulus 18% low and 21% (29 cases); index 1% high and 3% (34 cases); dielectric constant κ 3% low and 37% (76 cases); Tauc gap 13% low and 23% (31 cases, and 1 with no value). Over amorphous materials of all sorts, they were 1% high and 2% for 50 bond lengths, and 1% high and 13% for 53 coordination numbers. No formation energy or thermal conductivity was compared.", "properties": {"density": {"bar": "met", "least_change_taken_as_resolved": "12%"}, "Young's modulus": {"bar": "missed, with an error in a change of 21% (23% among films), against a bar of 11% and 64% for predicting no change", "least_change_taken_as_resolved": "26%"}, "refractive index": {"bar": "missed, with an error in a change of 4.1% among films, against a bar of 3.5% and 19% for predicting no change", "least_change_taken_as_resolved": "7%"}, "dielectric constant κ": {"bar": "missed, with an error in a change of 37% (45% among films), against a bar of 15% and 90% for predicting no change", "least_change_taken_as_resolved": "57%"}, "Tauc gap": {"bar": "missed, with an error in a change of 23%, against a bar of 9% and 39% for predicting no change", "least_change_taken_as_resolved": "26%"}, "mean bond length": {"bar": "missed, with an error in a change of 2.7% among films, against a bar of 2% and 22% for predicting no change", "least_change_taken_as_resolved": "4%"}, "mean coordination number": {"bar": "missed, with an error in a change of 13% (15% among films), against a bar of 10% and 69% for predicting no change", "least_change_taken_as_resolved": "17%"}}}, "atoms_in_the_cell": {"Al": 22, "O": 66, "Ta": 10, "Zr": 4}, "density_g_per_cm3": 5.289, "youngs_modulus_gpa": 141.853, "mean_coordination": 5.333, "mean_bond_length_angstrom": 1.921, "formation_energy_ev_per_atom": -3.218, "static_dielectric_constant": 13.158, "refractive_index": 1.891, "tauc_gap_ev": 5.103, "bulk_modulus_gpa": 104.908, "shear_modulus_gpa": 55.644, "electronic_dielectric_constant": 3.474, "hse06_gap_between_levels_at_gamma_ev": 4.958, "failures": [], "structure_from_the_learned_potential": {"cubic_cell_side_angstrom": 10.681, "positions_angstrom": {"Al": [[3.63, 10.263, 0.718], [7.253, 0.195, 7.778], [1.64, 4.61, 2.529], [5.812, 1.464, 2.557], [6.646, 5.16, 5.618], [7.011, 10.498, 4.357], [7.451, 4.11, 1.545], [2.211, 10.488, 6.969], [4.527, 3.581, 4.823], [9.377, 4.965, 4.331], [2.932, 8.144, 8.907], [7.321, 2.537, 5.515], [0.707, 0.127, 4.131], [5.975, 6.478, 3.29], [6.511, 6.481, 0.625], [3.091, 1.779, 2.751], [8.1, 4.969, 9.714], [5.404, 8.802, 9.768], [9.358, 2.535, 7.748], [9.943, 6.244, 1.378], [8.535, 7.7, 3.976], [5.156, 9.575, 6.665]], "O": [[1.403, 2.953, 10.073], [8.942, 4.217, 8.29], [9.816, 8.178, 5.114], [6.139, 5.238, 2.009], [4.648, 7.584, 8.545], [7.218, 6.653, 4.619], [1.728, 2.815, 2.426], [1.511, 6.387, 5.843], [10.387, 1.525, 3.866], [8.281, 5.684, 0.742], [7.114, 1.548, 4.106], [2.813, 9.017, 1.801], [8.495, 10.15, 0.029], [8.023, 1.701, 6.92], [1.191, 4.891, 7.948], [6.552, 2.582, 1.33], [5.547, 9.673, 0.704], [6.498, 5.631, 7.267], [8.697, 3.67, 2.788], [8.644, 6.645, 8.978], [2.157, 8.367, 4.629], [0.106, 4.608, 1.622], [2.628, 4.96, 1.001], [2.882, 3.565, 5.33], [9.417, 6.364, 3.183], [7.125, 8.118, 10.274], [0.059, 5.663, 9.961], [7.03, 1.205, 9.321], [4.456, 7.511, 3.215], [3.878, 5.737, 6.819], [5.139, 5.298, 4.521], [0.157, 9.395, 9.975], [4.553, 2.52, 3.445], [3.754, 10.57, 6.126], [5.824, 3.344, 5.94], [2.421, 0.444, 3.715], [3.613, 9.459, 9.835], [0.154, 9.772, 2.781], [4.678, 8.276, 5.57], [9.487, 8.063, 0.938], [7.285, 0.49, 1.804], [5.44, 10.448, 3.499], [2.661, 5.757, 3.336], [4.835, 7.144, 0.418], [0.315, 4.218, 4.063], [8.043, 4.127, 5.174], [1.02, 7.209, 1.535], [1.723, 0.171, 0.574], [6.9, 7.56, 2.118], [9.707, 1.522, 9.184], [9.977, 1.616, 1.012], [1.734, 0.758, 8.359], [6.348, 5.356, 9.825], [7.974, 9.317, 3.443], [3.651, 4.546, 9.138], [8.516, 9.648, 8.147], [10.499, 7.723, 7.784], [4.139, 1.034, 1.546], [2.18, 8.758, 7.465], [2.382, 6.855, 9.911], [0.841, 10.217, 5.82], [5.787, 9.832, 8.294], [8.279, 3.423, 10.641], [6.7, 10.266, 6.064], [9.918, 5.488, 6.112], [0.063, 2.68, 6.714]], "Ta": [[10.141, 5.804, 7.984], [0.7, 9.057, 1.198], [4.981, 5.716, 8.347], [0.796, 1.223, 9.879], [10.331, 2.754, 2.47], [7.335, 9.298, 1.368], [1.916, 4.901, 9.897], [0.719, 8.127, 6.022], [9.094, 8.564, 9.48], [7.956, 1.533, 0.167]], "Zr": [[3.229, 6.918, 1.549], [1.149, 4.112, 5.979], [3.444, 6.615, 5.069], [3.755, 9.496, 4.017]]}}, "structure_relaxed_by_dft": {"cubic_cell_side_angstrom": 10.628, "positions_angstrom": {"Al": [[3.621, 10.227, 0.709], [7.197, 0.197, 7.737], [1.626, 4.58, 2.56], [5.792, 1.482, 2.532], [6.624, 5.14, 5.613], [6.991, 10.457, 4.331], [7.425, 4.108, 1.52], [2.216, 10.462, 6.925], [4.504, 3.55, 4.835], [9.317, 4.946, 4.261], [2.882, 8.094, 8.87], [7.286, 2.526, 5.495], [0.705, 0.143, 4.111], [5.953, 6.441, 3.278], [6.493, 6.457, 0.609], [3.091, 1.777, 2.747], [8.07, 4.943, 9.654], [5.352, 8.712, 9.728], [9.32, 2.514, 7.703], [9.942, 6.206, 1.284], [8.516, 7.668, 3.936], [5.133, 9.499, 6.647]], "O": [[1.339, 2.914, 10.041], [8.898, 4.187, 8.233], [9.744, 8.163, 5.113], [6.099, 5.216, 1.992], [4.582, 7.533, 8.461], [7.209, 6.612, 4.59], [1.712, 2.786, 2.426], [1.514, 6.368, 5.869], [10.317, 1.527, 3.865], [8.237, 5.668, 0.727], [7.079, 1.558, 4.076], [2.811, 8.969, 1.79], [8.441, 10.102, 0.018], [7.991, 1.682, 6.882], [1.143, 4.846, 7.952], [6.523, 2.594, 1.298], [5.496, 9.628, 0.696], [6.459, 5.643, 7.247], [8.665, 3.694, 2.777], [8.575, 6.613, 8.908], [2.139, 8.328, 4.6], [0.131, 4.566, 1.587], [2.634, 4.91, 1.032], [2.849, 3.457, 5.284], [9.397, 6.354, 3.123], [7.096, 8.074, 10.219], [0.012, 5.676, 9.966], [6.945, 1.218, 9.257], [4.445, 7.471, 3.194], [3.84, 5.61, 6.783], [5.127, 5.259, 4.509], [0.165, 9.485, 9.919], [4.55, 2.52, 3.435], [3.753, 10.502, 6.079], [5.798, 3.321, 5.959], [2.416, 0.44, 3.696], [3.571, 9.401, 9.788], [0.157, 9.716, 2.784], [4.667, 8.208, 5.547], [9.499, 8.023, 0.856], [7.245, 0.513, 1.78], [5.435, 10.383, 3.462], [2.654, 5.728, 3.345], [4.822, 7.121, 0.358], [0.328, 4.217, 4.04], [8.012, 4.106, 5.158], [1.044, 7.165, 1.555], [1.742, 0.189, 0.619], [6.874, 7.524, 2.104], [9.619, 1.502, 9.14], [9.925, 1.555, 1.004], [1.743, 0.764, 8.32], [6.315, 5.291, 9.784], [7.954, 9.288, 3.404], [3.587, 4.507, 9.139], [8.463, 9.612, 8.094], [10.453, 7.721, 7.802], [4.14, 1.045, 1.538], [2.162, 8.735, 7.423], [2.334, 6.818, 9.885], [0.834, 10.194, 5.797], [5.761, 9.758, 8.27], [8.286, 3.415, 10.591], [6.657, 10.214, 6.03], [9.855, 5.496, 6.058], [0.073, 2.655, 6.67]], "Ta": [[10.07, 5.794, 7.92], [0.722, 9.027, 1.195], [4.93, 5.66, 8.329], [0.763, 1.147, 9.835], [10.281, 2.726, 2.438], [7.278, 9.271, 1.358], [1.85, 4.833, 9.896], [0.719, 8.113, 5.998], [9.07, 8.524, 9.41], [7.912, 1.529, 0.135]], "Zr": [[3.216, 6.859, 1.534], [1.157, 4.093, 5.962], [3.437, 6.577, 5.061], [3.75, 9.439, 3.989]]}}, "run_times": ["melt and quench on the learned potential PET-MAD-S 1.6 (with VASP's single points, to correct its pressure), 6 runs (99 to 102 atoms): 6,418 to 7,974 s each on 4 vCPUs (AMD EPYC, Intel Xeon).", "r²SCAN+rVV10 relaxation in VASP, 6 runs (99 to 102 atoms): 288 to 785 s each on 16 vCPUs (AMD EPYC, Intel Xeon).", "r²SCAN response to a field in VASP, 4 runs (99 to 102 atoms): 819 to 1,382 s each on 16 vCPUs (AMD EPYC, Intel Xeon).", "r²SCAN+rVV10 force constants in VASP, 4 runs (99 to 102 atoms): 507 to 552 s each on 16 vCPUs (AMD EPYC).", "r²SCAN+rVV10 elastic constants in VASP, 6 runs (99 to 102 atoms): 771 to 1,147 s each on 16 vCPUs (AMD EPYC, Intel Xeon).", "HSE06 levels in VASP, 4 runs (99 to 102 atoms): 159 to 299 s each on 16 vCPUs (AMD EPYC, Intel Xeon).", "r²SCAN optical spectrum in VASP, 4 runs (99 to 102 atoms): 409 to 680 s each on 16 vCPUs (AMD EPYC, Intel Xeon)."]}